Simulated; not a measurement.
{"formula": "YZrSb", "space_group": "P4/nmm", "property": "Bader charges", "method": {"name": "r²SCAN+rVV10, with Bader's analysis of the density", "program": "our DFT code", "known_error": "In our tests on over 100 crystals, our DFT code's and VASP's mean charges of an element differed by 0.01 e in the median, and by about 0.3 e at most, in perchlorates, where our DFT code's match a calculation with all the electrons."}, "notes": ["A Bader charge is not an oxidation state: in a salt it's usually smaller, and in an alloy it also counts how the atoms share the space.", "Our own script averages the atoms' charges, and gives any maximum of the density on a bond between two like atoms of a non-metal or metalloid to those atoms.", "Electrons between the atoms, as in an electride, count as an atom's unless the density has a maximum there.", "The values leave out spin–orbit coupling."], "caution": "The crystal's structure or ground state is in some doubt; see the notes after the results.", "values": {"mean_charges_e": {"Y": 1.49, "Zr": 0.57, "Sb": -2.06}, "mean_basin_volumes_Å3": {"Y": 18.1, "Zr": 20.3, "Sb": 37.4}}, "structure": {"origin_choice": 2, "cell": {"a": 4.292, "c": 8.232}, "sites": [["Y", "2c", 0.25, 0.25, 0.3538], ["Zr", "2a", 0.75, 0.25, 0], ["Sb", "2c", 0.25, 0.25, 0.7382]], "relaxed_in": "r²SCAN+rVV10", "starting_structure": "a calculated one from the Open Quantum Materials Database"}, "ground_state": {"method": "r²SCAN+rVV10", "program": "our DFT code", "energy_above_hull_meV_per_atom": 0, "magnetic_order": "ferromagnetic", "kind_of_order_is_decided_in_this_method": false}, "notes_on_the_results": {"notes": ["The remaining notes are on the crystal's structure and ground state.", "The magnetic order is undecided, since the lowest states are too close to rank with confidence. DFT often gives a metal weak moments that the real one lacks, so this one's may not be real."]}, "run_times": {"this_property": ["Our DFT code, r²SCAN+rVV10 single point with Bader charges (6 atoms, 576 k-points, spin-polarised): 51 s on 4 vCPUs (AMD EPYC)."]}}